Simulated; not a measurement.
{"formula": "HoAsS", "space_group": "Pnma", "property": "band gap", "method": {"name": "HSE06, without phonons or spin–orbit coupling", "program": "our DFT code", "known_error": "In our tests HSE06 closed several narrow gaps, of up to 0.3 eV, and an optical one of 0.75 eV. A zero can also be false where the real crystal has a lower symmetry."}, "notes": ["The calculation keeps the crystal's symmetry, so it could miss a gap that needs orbitals or charges to order, or atoms to pair.", "The remaining notes are on the crystal's structure and ground state.", "Ho is calculated as trivalent, with its 4f electrons held in the core, so their moment and levels are left out. Its PAW file is pslibrary's, regenerated with an added f projector that was set by agreement with VASP."], "caution": "The crystal's structure or ground state is in some doubt; see the notes after the results.", "values": {"band_gap_eV": 0.0}, "structure": {"cell": {"a": 16.877, "b": 3.792, "c": 3.822}, "sites": [["Ho", "4c", 0.1456, 0.25, 0.2359], ["As", "4c", 0.0011, 0.25, 0.72], ["S", "4c", 0.3128, 0.25, 0.2382]], "relaxed_in": "r²SCAN", "starting_structure": "a calculated one from the Open Quantum Materials Database"}, "ground_state": {"method": "r²SCAN", "program": "our DFT code", "energy_above_hull_meV_per_atom": 0, "band_gap_eV": 0.0, "magnetic_order_without_4f_moments": "none"}, "notes_on_the_results": {"notes": ["The bands touch, cross or nearly do, so any gap is under 0.05 eV.", "The band edges aren't followed once the gap has closed, so how far the bands overlap or have crossed is unknown.", "The remaining notes are on the crystal's structure and ground state.", "The ground state's bands, in r²SCAN, touch or overlap only slightly, and that functional can close a real gap."]}, "run_times": {"this_property": ["Our DFT code, HSE06 single point with band energies, 4 runs (12 atoms, 96 k-points): from 3.4 min (bands at 4 k-points) to 7.2 min (bands at 8 k-points) on 16 vCPUs (AMD EPYC), summing to 19 min."]}}